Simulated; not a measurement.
{"formula": "Mg3RhBi", "space_group": "Pm", "property": "Bader charges", "method": {"name": "r²SCAN, with Bader's analysis of the density", "program": "our DFT code", "known_error": "In our tests on over 100 crystals, our DFT code's and VASP's mean charges of an element differed by 0.01 e in the median, and by about 0.3 e at most, in perchlorates, where our DFT code's match a calculation with all the electrons."}, "notes": ["Sites are numbered by element in the order of the structure's list, and are given only where an element's atoms differ by 0.05 e or more.", "A Bader charge is not an oxidation state: in a salt it's usually smaller, and in an alloy it also counts how the atoms share the space.", "Our own script averages the atoms' charges, and gives any maximum of the density on a bond between two like atoms of a non-metal or metalloid to those atoms.", "Electrons between the atoms, as in an electride, count as an atom's unless the density has a maximum there.", "The values leave out spin–orbit coupling."], "values": {"mean_charges_e": {"Mg": 1.31, "Rh": -2.6, "Bi": -1.32}, "charges_of_unlike_sites_e": {"Mg1": 1.33, "Mg2": 1.42, "Mg3": 1.45, "Mg4": 1.07, "Mg5": 1.5, "Mg6": 1.08, "Bi1": -0.93, "Bi2": -1.72}, "mean_basin_volumes_Å3": {"Mg": 9.6, "Rh": 35.9, "Bi": 41.6}}, "structure": {"cell": {"a": 5.503, "b": 4.559, "c": 8.769, "beta": 104.68}, "sites": [["Mg", "1a", 0, 0, 0], ["Mg", "1a", 0.1431, 0, 0.4974], ["Mg", "1a", 0.4652, 0, 0.8518], ["Mg", "1a", 0.6126, 0, 0.3422], ["Mg", "1b", 0.0933, 0.5, 0.743], ["Mg", "1b", 0.3993, 0.5, 0.0833], ["Rh", "1a", 0.8311, 0, 0.6791], ["Rh", "1b", 0.7437, 0.5, 0.9097], ["Bi", "1b", 0.5405, 0.5, 0.5918], ["Bi", "1b", 0.9461, 0.5, 0.2383]], "relaxed_in": "r²SCAN", "starting_structure": "a calculated one from the Alexandria database"}, "ground_state": {"method": "r²SCAN", "program": "our DFT code", "energy_above_hull_meV_per_atom": 136, "magnetic_order": "none"}, "run_times": {"this_property": ["Our DFT code, r²SCAN single point with Bader charges (10 atoms, 432 k-points): 27 s on 16 vCPUs (Intel Xeon)."]}}